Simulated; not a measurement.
{"formula": "Zr3Au4Ga2", "space_group": "C2/m", "property": "magnetic ground state among collinear orders", "method": {"name": "r²SCAN", "program": "dft", "known_error": "On metals with no moment on V to Ni or in an f shell in our tests, it told rightly whether a magnet has a net moment or is an antiferromagnet in 4 of 7, gave moments to 7 of 18 that have no magnetic order, and made weak magnets' moments several times too large. Its competing phases and elements may have used any of our builds. Put on one zero, their energies agreed within 0.13 meV per atom in nine of ten, but about one magnetic run in fifty ended in another state."}, "notes": ["The moments are spins alone, and a site's is that within a sphere whose radius is about 0.4 of its atom's shortest bond.", "A label such as Zr1 counts that element's sites, in the structure's order.", "The values with spin–orbit coupling rest on a further run, with no atom moved and the spins started along c. All the others leave it out.", "The polarisation is averaged over about 0.1 eV."], "caution": "Some of these results are doubtful; see the notes after them.", "values": {"magnetic_order": "ferrimagnetic", "kind_of_order_is_decided_in_this_method": false, "net_moment_μB_per_formula_unit": 0.02, "magnetisation_T": 0.001, "site_moments_μB": {"Zr1": 0.23, "Zr2": -0.11}, "spin_polarisation_at_fermi_level_percent": 7, "with_spin_orbit": {"sizes_of_spin_moments_μB": {"Zr": {"from": 0.12, "to": 0.24}}}, "without_it_on_the_same_k_points": {"sizes_of_spin_moments_μB": {"Zr": {"from": 0.12, "to": 0.24}}}, "list_of_orders": [{"order": "parallel spins on Zr1", "energy_meV_per_magnetic_atom": 0}, {"order": "spins opposed in all of the Zr1–Zr1 pairs at 5.49 Å", "energy_meV_per_magnetic_atom": 2.6}, {"order": "no moments", "energy_meV_per_magnetic_atom": 6.9}]}, "structure": {"cell": {"a": 9.982, "b": 4.576, "c": 8.462, "beta": 122.08}, "sites": [["Zr", "2a", 0, 0, 0], ["Zr", "4i", 0.3363, 0, 0.3303], ["Au", "4i", 0.0653, 0, 0.3916], ["Au", "4i", 0.287, 0, 0.9426], ["Ga", "4i", 0.3888, 0, 0.7194]], "relaxed_in": "r²SCAN", "starting_structure": "a calculated one from the Alexandria database"}, "ground_state": {"method": "r²SCAN", "program": "dft", "energy_above_hull_meV_per_atom": 43}, "notes_on_the_results": {"notes": ["By their coarse meshes of k-points, the list's energies can be several meV off.", "The magnetic order is undecided, since the lowest states are too close to rank with confidence. The values are for one of them. The sites' moments are largely cancelled by an opposed spin that is spread over the other atoms and between them. DFT often gives a metal weak moments that the real one lacks, so this one's may not be real.", "This is the lowest state found from seven collinear starts. The list's distances and energies, per magnetic atom, are from rougher runs with fewer k-points, on the structure relaxed from parallel spins. With the full k-points, and relaxed only where that promised a gain, the best other state whose large spins aren't parallel lies 1.4 meV per magnetic atom higher. The atoms that count as magnetic here are 1/3 of the Zr."]}}